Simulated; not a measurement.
{"formula": "C17H15BrO", "space_group": "P2_1", "property": "orbital make-up of the electronic states", "method": {"name": "r²SCAN+rVV10, with Löwdin's projections of the states", "program": "our DFT code", "known_error": "In our tests on 61 crystals, our DFT code and VASP agreed within 0.05 eV on a centre and 1 point on a share nine times in ten, but another choice of orbitals often changes a share by 10 to 60% of itself, and typically moves a centre by 0.1 eV, or by 0.3 for an early metal's d and 0.7 for a metal's p."}, "notes": ["Our DFT code projects the states on free atoms' orbitals, made orthogonal by Löwdin's method, and our own script averages over energy, so counts and shares are approximate.", "A shell's centre is the mean energy of the middle 80% of its filled states, over all its element's atoms, and its marks are the means around their 10% and 90% points. Its count includes its share of the bonds, so a formally empty shell has one too.", "What a shell has below the lowest energy that is counted, as in the 2s bands of N, O and F, is left out, so its count can be short.", "Energies are from the valence-band top, and states are counted down to −12 eV. A shell may have gaps between its marks, so its centre is a mean and needn't be a level. Weight in a distant band can pull a mark far out, and the centre too.", "The shares of the highest filled and the lowest empty state are means over any states that are degenerate with them. Those within 0.3 eV can differ, since a flatter band nearby can outweigh that state.", "The rest of the states lies in shells that aren't named, such as most elements' outer s, or in no orbital, as between the atoms.", "These states are calculated without spin–orbit coupling, which would split Br 4p.", "The remaining notes are on the crystal's structure and ground state.", "In a crystal of molecules, the gap in r²SCAN+rVV10 was typically 35 to 45% narrower than by G₀W₀ in our tests."], "structure": {"cell": {"a": 9.942, "b": 4.87, "c": 14.456, "beta": 102.69}, "sites": [["C", "2a", -0.0058, -0.0181, 0.2974], ["C", "2a", 0.0483, 0.8875, 0.1368], ["C", "2a", 0.0785, 0.0218, 0.2241], ["C", "2a", 0.0933, 0.739, 0.6941], ["C", "2a", 0.1252, 0.9351, 0.0686], ["C", "2a", 0.1553, 0.741, 0.6061], ["C", "2a", 0.1889, 0.2057, 0.242], ["C", "2a", 0.2083, 0.7648, 0.7805], ["C", "2a", 0.2326, 0.1228, 0.0885], ["C", "2a", 0.2661, 0.2585, 0.1749], ["C", "2a", 0.2686, 0.5337, 0.6126], ["C", "2a", 0.2908, 0.3898, 0.5345], ["C", "2a", 0.3315, 0.6495, 0.7828], ["C", "2a", 0.359, 0.5, 0.7016], ["C", "2a", 0.4012, 0.208, 0.5436], ["C", "2a", 0.4705, 0.3204, 0.7095], ["C", "2a", 0.491, 0.1739, 0.6312], ["H", "2a", 0.037, 0.2434, 0.8788], ["H", "2a", 0.0089, 0.8821, 0.5039], ["H", "2a", 0.0244, 0.9163, 0.6882], ["H", "2a", 0.0629, 0.9415, 0.3663], ["H", "2a", 0.075, 0.3067, 0.7208], ["H", "2a", 0.1011, 0.8268, 0.0014], ["H", "2a", 0.1881, 0.8626, 0.8434], ["H", "2a", 0.2025, 0.945, 0.6043], ["H", "2a", 0.2148, 0.3111, 0.3097], ["H", "2a", 0.2207, 0.4204, 0.4665], ["H", "2a", 0.3517, 0.401, 0.1896], ["H", "2a", 0.4117, 0.6556, 0.8473], ["H", "2a", 0.4175, 0.0939, 0.4825], ["H", "2a", 0.4232, 0.5323, 0.3619], ["H", "2a", 0.4595, 0.7968, 0.2219], ["O", "2a", 0.0545, 0.7037, 0.5207], ["Br", "2a", 0.3378, 0.2013, -0.0035]], "relaxed_in": "r²SCAN+rVV10", "starting_structure": "a measured one from the Crystallography Open Database"}, "values": {"filled_shells": {"C 2p": {"electrons_per_atom": 2.8, "centre_eV": -4.79, "lower_mark_eV": -9.2, "upper_mark_eV": -1.2}, "H 1s": {"electrons_per_atom": 0.7, "centre_eV": -5.75, "lower_mark_eV": -9.8, "upper_mark_eV": -2.9}, "O 2p": {"electrons_per_atom": 4.7, "centre_eV": -4.42, "lower_mark_eV": -8.8, "upper_mark_eV": -1.5}, "Br 4p": {"electrons_per_atom": 5.0, "centre_eV": -2.61, "lower_mark_eV": -5.6, "upper_mark_eV": -1.0}}, "shares_within_0.3_eV_of_the_valence_band_top_percent": {"C 2p": 91, "H 1s": 3, "O 2p": 3, "Br 4p": 2, "the rest": 1}, "shares_within_0.3_eV_of_the_conduction_band_bottom_percent": {"C 2p": 90, "H 1s": 2, "the rest": 7}, "shares_of_the_highest_filled_state_percent": {"C 2p": 92, "H 1s": 3, "O 2p": 2, "Br 4p": 2, "the rest": 1}, "shares_of_the_lowest_empty_state_percent": {"C 2p": 90, "H 1s": 2, "the rest": 7}}, "ground_state": {"method": "r²SCAN+rVV10", "program": "our DFT code", "energy_above_hull_meV_per_atom": 177, "magnetic_order": "none"}, "notes_on_the_results": {"notes": ["The remaining notes are on the crystal's structure and ground state.", "Its volume ends 6% smaller than in the measured structure from which it began. The calculation leaves out thermal and zero-point expansion."]}, "run_times": {"this_property": ["Our DFT code, r²SCAN+rVV10 single point with density of states (68 atoms, 45 k-points, 288-point k-mesh for the density of states): 7.4 min on 16 vCPUs (Intel Xeon)."]}}